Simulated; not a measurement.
{"formula": "Nb6FeSn", "space_group": "Pm-3", "property": "relaxed structure and formation energy", "method": {"name": "r²SCAN", "program": "dft", "known_error": "On magnetic metals in our tests, it missed measured formation enthalpies by 0.08 eV per atom and volumes by 2% on average. Its competing phases and elements may have used any of our builds. Put on one zero, their energies agreed within 0.13 meV per atom in nine of ten, but about one magnetic run in fifty ended in another state."}, "notes": ["A learned potential took the relaxation's first steps, and DFT finished it. No distortion of lower symmetry was looked for, except any that an order of spins or orbitals brings, so the crystal may be unstable against one.", "The values with spin–orbit coupling rest on a further run, with no atom moved and the spins started along c. All the others leave it out.", "The hull is built from a list of measured and predicted phases of these elements, in the same method. Most of those were relaxed by a learned potential and then loosely by DFT, which in a few left the potential's cell as it was.", "In our tests the cohesive energies of 22 transition metals missed by 0.4 eV per atom on average, and a compound carries its elements' errors in proportion.", "The states at the Fermi level are averaged over about 0.1 eV.", "The formation energy is relative to bcc Nb, ferromagnetic bcc Fe and grey Sn.", "Our list of phases has no other structure of this formula, so none was compared.", "r²SCAN puts the magnetic metals Cr, Fe and Co too low in energy beside many of their compounds, so one that has been made can seem unstable, most of all where that element is among its competing phases. In our tests, the formation energies of CoSb, Co₂P, Zr₂Co, HfCo₂, FeGe, FeSi and Cr₃Si lay about 0.1 to 0.2 eV per atom above measured ones, but those of Pt's alloys with Cr or Fe (CrPt₃, FePt, FePt₃ and Fe₃Pt) lay about as far below. r²SCAN puts grey tin, the reference for Sn, about 0.1 eV per atom too far below white tin, the metal (against the real difference in Mehl et al., arXiv:2010.07168). So a metal's formation energy can be about 0.1 eV too high for each Sn atom, as our fit to measured intermetallics also finds, with a wide scatter. That changes its energy above the hull only where elemental Sn is a competing phase.", "r²SCAN can give a metal moments that are too large, or that the real one lacks, and can choose the wrong order."], "structure": {"cell": {"a": 5.21}, "sites": [["Nb", "6f", 0.2396, 0, 0.5], ["Fe", "1a", 0, 0, 0], ["Sn", "1b", 0.5, 0.5, 0.5]], "relaxed_in": "r²SCAN", "before_relaxation": {"source": "a calculated one from the Alexandria database", "space_group": "Pm-3", "cell": {"a": 5.224}, "sites": [["Nb", "6f", 0.2407, 0, 0.5], ["Fe", "1a", 0, 0, 0], ["Sn", "1b", 0.5, 0.5, 0.5]]}}, "values": {"formation_energy_eV_per_atom": -0.071, "energy_above_hull_meV_per_atom": 50, "cohesive_energy_eV_per_atom": 5.89, "band_gap_eV": 0.0, "states_at_fermi_level_per_eV_per_atom": 0.96, "unenhanced_sommerfeld_coefficient_mJ_per_K2_per_mol_of_atoms": 2.27, "density_g_per_cm3": 8.6, "volume_Å3_per_atom": 17.67, "magnetic_order": "antiferromagnetic", "kind_of_order_is_decided_in_this_method": true, "net_moment_μB_per_formula_unit": 0.0, "formation_energy_with_spin_orbit_eV_per_atom": -0.072, "band_gap_with_spin_orbit_eV": 0.0, "states_at_fermi_level_with_spin_orbit_per_eV_per_atom": 0.97, "dimensions_of_bonding": 3, "is_polar": false, "nearest_neighbours_Å": {"Nb–Nb": 2.5, "Nb–Fe": 2.89, "Nb–Sn": 2.94}, "neighbours": {"Nb": "10 Nb (1 at 2.50, 1 at 2.71 and 8 at 3.19 Å), 2 Fe at 2.89 Å and 2 Sn at 2.94 Å", "Fe": "12 Nb at 2.89 Å [distorted icosahedron]", "Sn": "12 Nb at 2.94 Å [icosahedron]"}, "lowest_mixture_of_other_formulas": [{"formula": "Nb3Sn", "space_group": "Pm-3n", "share_of_atoms": 0.5, "formation_energy_eV_per_atom": -0.226, "structure_is_from": "the Materials Project"}, {"formula": "Nb", "share_of_atoms": 0.268}, {"formula": "Nb6Fe7", "space_group": "R-3m", "share_of_atoms": 0.232, "formation_energy_eV_per_atom": -0.033, "structure_is_from": "the Materials Project"}], "energy_above_that_mixture_meV_per_atom": 50}, "run_times": {"relaxation_and_ground_state": ["The learned potential PET-OMat, first guess at the structure, which DFT may not use (8 atoms): 8 s on 4 vCPUs (AMD EPYC).", "r²SCAN single point, 6 runs: from 6 s (8 atoms, 250 k-points, light settings) to 23 s (8 atoms, 686 k-points, spin-polarised) on 4 vCPUs (AMD EPYC), summing to 75 s.", "r²SCAN single point, 4 runs (16 atoms, spin-polarised): from 9 s (128 k-points, light settings) to 29 s (300 k-points) on 16 vCPUs (AMD EPYC), summing to 61 s.", "r²SCAN relaxation, 2 runs (spin-polarised, 4 steps): 9 s (8 atoms, 250 k-points) and 24 s (16 atoms, 128 k-points) on 16 vCPUs (AMD EPYC).", "r²SCAN single point with band energies (16 atoms, 300 k-points, bands at 154 k-points, spin-polarised): 48 s on 16 vCPUs (AMD EPYC).", "r²SCAN single point with density of states (16 atoms, 64 k-points, 512-point k-mesh for the density of states, spin-polarised): 16 s on 16 vCPUs (AMD EPYC).", "r²SCAN+SOC single point with density of states (16 atoms, 64 k-points, 512-point k-mesh for the density of states): 74 s on 16 vCPUs (AMD EPYC).", "Together these used 67 vCPU-minutes."]}}